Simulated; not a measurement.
{"formula": "Tl2Ba2CaCu2O8", "space_group": "I4/mmm", "property": "sound speeds, the Debye temperature, and rough estimates of the thermal conductivity", "method": {"name": "Christoffel's equation for sound, starting from the crystal as relaxed in r²SCAN+D3", "program": "dft", "run_in": "r²SCAN+D3", "by_quantity": ["Debye temperature, longitudinal speed of sound, transverse speed of sound: r²SCAN+D3, from the elastic constants"], "in_general": "The elastic constants, from strained cells in the ground state's own method, give the speeds and the Debye temperature. Cahill's model gives the conductivity of a glass, and Slack's formula a rough one for the crystal, with no scattering calculated and the anharmonicity guessed from Poisson's ratio. In our test on 51 measured crystals, with r²SCAN's elastic constants, Slack's was typically off by a factor of 2.6, either way. The ground state's own program gives the stresses. Our own scripts fit the elastic constants to them, and apply the published formulas.", "caveats": ["The ground state's runs didn't search the filling of the open d or f shell, so a state of lower energy, perhaps with a gap, may have been missed."]}, "values": {"longitudinal_sound_speed_of_a_polycrystal_in_km/s": 4.73, "shear_sound_speed_of_a_polycrystal_in_km/s": 2.63, "Debye_mean_of_the_sound_speeds_in_km/s": 2.92, "highest_sound_speed_in_any_direction_in_km/s": 5.12, "lowest_sound_speed_in_any_direction_in_km/s": 2.4, "acoustic_impedance_of_a_polycrystal_in_MRayl": 35.1, "Debye_temperature_from_the_elastic_constants_in_K": 356, "least_lattice_thermal_conductivity_at_300_K_by_Cahill's_model_in_W/(m_K)": 0.85, "lattice_thermal_conductivity_at_300_K_by_Slack's_formula_in_W/(m_K)": null}, "structure": {"cell": {"a": 3.83, "c": 29.825}, "sites": [["Tl", "4e", 0, 0, 0.288], ["Ba", "4e", 0, 0, 0.1168], ["Ca", "2a", 0, 0, 0], ["Cu", "4e", 0, 0, 0.4497], ["O", "4e", 0, 0, 0.2192], ["O", "4e", 0, 0, 0.355], ["O", "8g", 0, 0.5, 0.0518]], "relaxed_in": "r²SCAN+D3", "starting_structure": "a calculated one from the Materials Project"}, "notes_on_the_results": {"notes": ["Sound, from the elastic constants by the DFT code's r²SCAN+D3: in a polycrystal 4.73 km/s lengthwise and 2.63 in shear, from a bulk modulus of 97.4 GPa, a shear modulus of 51.6 GPa and a density of 7.43 g/cm³. Its acoustic impedance is 35.1 MRayl.", "The three waves' speeds in km/s are 4.93, 3.06 and 2.40 along a; 4.47, 2.40 and 2.40 along c. Over all directions they range from 2.40 to 5.12.", "Debye temperature: 356 K, from a mean speed of 2.92 km/s, which is over the single crystal's directions and weights the slowest waves most.", "Cahill's model gives 0.85 W/(m K) at 300 K for the conductivity that its lattice would have as a glass, which is roughly the least that it could have.", "In r²SCAN+D3 it is a metal, whose electrons carry and scatter heat, so Slack's estimate is left out."]}, "run_times": {"this_calculation": ["r²SCAN+D3 relaxation in a fixed cell for the elastic constants, 7 runs (30 atoms, 9×9×9 k-mesh, spin-polarised): from 19 min (7 steps) to 1.8 h (8 steps) on 16 vCPUs, summing to 7.1 h."]}}